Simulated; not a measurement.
{"formula": "K2SnO2", "space_group": "P2_12_12_1", "property": "phonon spectrum", "method": {"name": "harmonic phonons by finite displacements in r²SCAN", "program": "The DFT code for the forces and phonopy 4.13 for the interpolation, with our own scripts for the force constants and sums", "known_error": "In our tests of r²SCAN on insulators without moments, the highest optical frequency at Γ, without any longitudinal shift, was typically 1.3% from the measured one (91 crystals) and the entropy at 298 K 1.2% (62), with nine in ten within about 6 and 4%, but one soft polar mode was 30% too low."}, "notes": ["The force constants are from frozen waves at 8 distinct wavevectors, on a superlattice that is at least 11 Å across.", "The LO–TO splitting is from Born charges and ε∞ found by perturbation theory with r²SCAN.", "The optical frequencies at Γ are without the shift of the longitudinal modes.", "The sums over the modes are given whether or not the crystal survives to each temperature, and leave out anharmonicity and thermal expansion.", "An instability between the calculated wavevectors could be missed, as could a weak one to a uniform strain.", "The Debye temperature is that of a Debye spectrum with the same mean frequency, and can lie far from the usual one, which rests on the sound waves.", "The dispersion's lines are in the reciprocal axes of the conventional cell, and run from Γ up to the wave that doubles the primitive cell. A point with * is interpolated, which is least sure for the lowest branches, and can make a real mode imaginary. At ζ = 0 the longitudinal modes have their shift for that direction.", "Wavevectors q are in the reciprocal axes of the conventional cell.", "The values leave out spin–orbit coupling.", "The remaining notes are on the crystal's structure and ground state.", "The gap in r²SCAN is typically 20 to 30% too narrow, by our tests."], "values": {"has_imaginary_modes": false, "highest_frequency_cm-1": 624, "optical_frequencies_at_gamma_cm-1": [41, 46, 54, 64, 68, 75, 75, 77, 81, 85, 97, 99, 101, 102, 103, 114, 117, 119, 123, 130, 130, 134, 135, 144, 145, 151, 156, 162, 167, 170, 173, 179, 181, 181, 193, 204, 207, 244, 244, 264, 266, 296, 304, 323, 327, 329, 331, 385, 398, 488, 489, 509, 515, 564, 569, 597, 619], "highest_longitudinal_frequency_at_gamma_cm-1": 624, "frequencies_at_zone_boundary_cm-1": {"q = (0, 0, 1/2)": [27, 27, 31, 31, 47, 47, 68, 68, 72, 72, 82, 82, 89, 89, 101, 101, 104, 104, 114, 114, 120, 120, 128, 128, 137, 137, 145, 145, 154, 154, 167, 167, 172, 172, 180, 180, 192, 192, 207, 207, 244, 244, 265, 265, 299, 299, 328, 328, 337, 337, 398, 398, 489, 489, 515, 515, 566, 566, 622, 622], "q = (0, 1/2, 0)": [44, 44, 49, 49, 65, 65, 72, 72, 74, 74, 80, 80, 85, 85, 98, 98, 105, 105, 119, 119, 127, 127, 134, 134, 140, 140, 146, 146, 154, 154, 163, 163, 168, 168, 180, 180, 192, 192, 209, 209, 242, 242, 274, 274, 295, 295, 317, 317, 330, 330, 397, 397, 489, 489, 544, 544, 586, 586, 599, 599], "q = (0, 1/2, 1/2)": [47, 47, 49, 49, 66, 66, 70, 70, 71, 71, 77, 77, 94, 94, 97, 97, 112, 112, 113, 113, 124, 124, 130, 130, 142, 142, 143, 143, 157, 157, 163, 163, 171, 171, 178, 178, 192, 192, 209, 209, 243, 243, 274, 274, 296, 296, 316, 316, 330, 330, 395, 395, 489, 489, 544, 544, 583, 583, 600, 600], "q = (1/2, 0, 0)": [52, 52, 55, 55, 64, 64, 70, 70, 72, 72, 81, 81, 95, 95, 100, 100, 103, 103, 119, 119, 122, 122, 124, 124, 133, 133, 144, 144, 152, 152, 162, 162, 164, 164, 188, 188, 206, 206, 211, 211, 252, 252, 255, 255, 328, 328, 334, 334, 353, 353, 360, 360, 513, 513, 529, 529, 588, 588, 599, 599], "q = (1/2, 0, 1/2)": [53, 53, 59, 59, 66, 66, 68, 68, 74, 74, 89, 89, 89, 89, 97, 97, 103, 103, 120, 120, 120, 120, 123, 123, 131, 131, 138, 138, 158, 158, 161, 161, 165, 165, 188, 188, 205, 205, 212, 212, 252, 252, 254, 254, 325, 325, 338, 338, 354, 354, 359, 359, 514, 514, 526, 526, 588, 588, 600, 600], "q = (1/2, 1/2, 0)": [56, 56, 59, 59, 69, 69, 75, 75, 80, 80, 82, 82, 96, 96, 102, 102, 114, 114, 117, 117, 122, 122, 124, 124, 140, 140, 141, 141, 149, 149, 153, 153, 178, 178, 180, 180, 190, 190, 195, 195, 281, 281, 281, 281, 309, 309, 311, 311, 360, 360, 361, 361, 518, 518, 521, 521, 593, 593, 594, 594], "q = (1/2, 1/2, 1/2)": [59, 59, 59, 59, 74, 74, 74, 74, 80, 80, 80, 80, 98, 98, 98, 98, 114, 114, 114, 114, 123, 123, 123, 123, 138, 138, 138, 138, 154, 154, 154, 154, 177, 177, 177, 177, 194, 194, 194, 194, 281, 281, 281, 281, 310, 310, 310, 310, 360, 360, 360, 360, 520, 520, 520, 520, 593, 593, 593, 593]}, "dispersion_cm-1": {"(ζ, 0, 0)": {"ζ = 0": [0, 0, 0, 41, 46, 54, 64, 69, 75, 75, 77, 81, 91, 97, 101, 102, 103, 105, 114, 117, 119, 123, 130, 130, 134, 135, 144, 145, 154, 158, 162, 167, 170, 173, 181, 181, 193, 195, 204, 207, 244, 244, 264, 272, 296, 318, 323, 329, 331, 336, 385, 397, 488, 509, 515, 564, 567, 573, 597, 619], "ζ = 1/4*": [29, 36, 50, 53, 55, 59, 61, 70, 71, 76, 77, 83, 92, 97, 101, 103, 104, 107, 108, 115, 120, 121, 122, 133, 139, 140, 144, 146, 148, 157, 160, 161, 165, 171, 182, 187, 199, 204, 206, 209, 247, 249, 258, 262, 314, 324, 326, 332, 338, 341, 375, 385, 504, 510, 518, 547, 575, 586, 595, 612], "ζ = 1/2": [52, 52, 55, 55, 64, 64, 70, 70, 72, 72, 81, 81, 95, 95, 100, 100, 103, 103, 119, 119, 122, 122, 124, 124, 133, 133, 144, 144, 152, 152, 162, 162, 164, 164, 188, 188, 206, 206, 211, 211, 252, 252, 255, 255, 328, 328, 334, 334, 353, 353, 360, 360, 513, 513, 529, 529, 588, 588, 599, 599]}, "(0, ζ, 0)": {"ζ = 0": [0, 0, 0, 41, 46, 63, 64, 68, 75, 75, 77, 81, 85, 99, 100, 101, 102, 103, 114, 117, 119, 123, 130, 131, 134, 135, 144, 145, 151, 156, 164, 168, 170, 173, 179, 181, 181, 193, 207, 225, 244, 248, 264, 266, 296, 304, 323, 327, 330, 331, 385, 408, 488, 489, 509, 564, 569, 581, 597, 620], "ζ = 1/4*": [24, 28, 42, 47, 55, 59, 71, 73, 73, 76, 81, 82, 90, 91, 92, 99, 101, 112, 113, 116, 118, 126, 132, 133, 138, 138, 143, 149, 151, 156, 162, 168, 169, 173, 175, 184, 185, 188, 212, 218, 243, 245, 269, 269, 296, 298, 319, 325, 329, 331, 390, 404, 489, 489, 522, 558, 575, 584, 596, 613], "ζ = 1/2": [44, 44, 49, 49, 65, 65, 72, 72, 74, 74, 80, 80, 85, 85, 98, 98, 105, 105, 119, 119, 127, 127, 134, 134, 140, 140, 146, 146, 154, 154, 163, 163, 168, 168, 180, 180, 192, 192, 209, 209, 242, 242, 274, 274, 295, 295, 317, 317, 330, 330, 397, 397, 489, 489, 544, 544, 586, 586, 599, 599]}, "(0, 0, ζ)": {"ζ = 0": [0, 0, 0, 41, 46, 54, 64, 68, 75, 76, 77, 81, 85, 97, 99, 101, 103, 103, 114, 117, 119, 123, 130, 130, 135, 142, 144, 151, 152, 156, 162, 167, 170, 173, 179, 181, 189, 193, 204, 209, 244, 244, 264, 266, 296, 304, 327, 329, 331, 341, 397, 399, 488, 489, 515, 516, 564, 569, 619, 624], "ζ = 1/4*": [14, 16, 27, 37, 41, 54, 64, 70, 73, 74, 81, 83, 84, 94, 100, 101, 103, 104, 113, 118, 119, 122, 128, 130, 135, 139, 145, 148, 152, 156, 165, 169, 169, 174, 179, 181, 190, 193, 205, 208, 244, 244, 264, 266, 297, 303, 327, 330, 332, 340, 398, 399, 488, 489, 515, 516, 564, 568, 620, 623], "ζ = 1/2": [27, 27, 31, 31, 47, 47, 68, 68, 72, 72, 82, 82, 89, 89, 101, 101, 104, 104, 114, 114, 120, 120, 128, 128, 137, 137, 145, 145, 154, 154, 167, 167, 172, 172, 180, 180, 192, 192, 207, 207, 244, 244, 265, 265, 299, 299, 328, 328, 337, 337, 398, 398, 489, 489, 515, 515, 566, 566, 622, 622]}}, "density_of_states": {"bin_width_cm-1": 40, "percent_of_modes": [1, 16, 17, 18, 12, 3, 7, 4, 6, 3, 0, 0, 4, 3, 5, 2]}, "mean_frequency_cm-1": 216, "mean_frequency_by_element_cm-1": {"K": 124, "Sn": 145, "O": 344}, "debye_temperature_of_the_mean_frequency_K": 415, "widest_gap_cm-1": 80, "branch_groups": [{"branches": 40, "range_cm-1": [0, 225], "kinetic_energy_percent": {"K": 59, "Sn": 25, "O": 15}}, {"branches": 4, "range_cm-1": [242, 281], "kinetic_energy_percent": {"O": 90}}, {"branches": 8, "range_cm-1": [295, 408], "kinetic_energy_percent": {"O": 86, "Sn": 12}}, {"branches": 8, "range_cm-1": [488, 624], "kinetic_energy_percent": {"O": 91}}], "zero_point_energy_meV_per_atom": 40.2, "vibrational_free_energy_meV_per_atom": {"50 K": 40, "100 K": 35, "200 K": 17, "298 K": -11, "600 K": -139, "1000 K": -367}, "vibrational_entropy_J_per_K_mol_atoms": {"50 K": 4.1, "100 K": 11.6, "200 K": 23.5, "298 K": 31.9, "600 K": 48.2, "1000 K": 60.7}, "isochoric_heat_capacity_J_per_K_mol_atoms": {"50 K": 7.5, "100 K": 14.1, "200 K": 19.9, "298 K": 22.1, "600 K": 24.1, "1000 K": 24.6}, "isochoric_specific_heat_at_298_K_J_per_g_K": 0.483, "mean_on_site_force_constant_N_per_m": {"K": 41, "Sn": 264, "O": 136}, "rms_displacement_along_one_axis_at_298_K_Å": {"K": 0.144, "Sn": 0.109, "O": 0.127}, "rms_displacement_along_one_axis_at_0_K_Å": {"K": 0.064, "Sn": 0.04, "O": 0.066}, "rms_displacement_by_axis_at_298_K_Å": {"K": {"a": 0.155, "b": 0.138, "c": 0.137}, "Sn": {"a": 0.109, "b": 0.11, "c": 0.107}, "O": {"a": 0.126, "b": 0.114, "c": 0.139}}}, "structure": {"cell": {"a": 5.574, "b": 7.226, "c": 10.799}, "sites": [["K", "4a", -0.0007, 0.1367, 0.2372], ["K", "4a", 0.0068, 0.1129, 0.9176], ["Sn", "4a", 0.0092, 0.608, 0.94], ["O", "4a", 0.0132, 0.4091, 0.0694], ["O", "4a", 0.1308, 0.3159, 0.4487]], "relaxed_in": "r²SCAN", "starting_structure": "a calculated one from the Materials Cloud three-dimensional crystals database, as copied in the data set Massive Atomic Diversity"}, "ground_state": {"method": "r²SCAN", "program": "dft", "energy_above_hull_meV_per_atom": 0, "magnetic_order": "none"}, "notes_on_the_results": {"notes": ["The zone's boundary is listed only where a wave doubles the cell. The softest mode there has 56% of its kinetic energy on Sn, 30% on K and 14% on O, and moves the atoms mostly along a."]}, "run_times": {"this_property": ["r²SCAN single point (20 atoms, 64 k-points): 68 s on 4 vCPUs (AMD EPYC).", "r²SCAN single point, 137 runs: from 11 s (20 atoms, 64 k-points) to 43 s (40 atoms, 32 k-points) on 16 vCPUs, summing to 67 min.", "r²SCAN DFPT permittivity and Born charges with their ground state (20 atoms, 36 k-points, further k-points of its own for the field's response): 23 s on 16 vCPUs (AMD EPYC).", "phonopy, phonon spectrum and thermal properties from given force constants (20 atoms): 3 s on 4 vCPUs (AMD EPYC).", "phonopy, phonon density of states from given force constants (20 atoms): 2 s on 4 vCPUs (AMD EPYC).", "phonopy, phonon dispersion from given force constants (20 atoms): 1 s on 4 vCPUs (AMD EPYC).", "Together these used 18 vCPU-hours."]}}